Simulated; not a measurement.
{"formula": "CsTlY2Se4", "space_group": "P-6m2", "property": "relaxed structure and formation energy", "method": {"name": "r²SCAN+rVV10", "program": "our DFT code"}, "notes": ["A learned potential took the relaxation's first steps, and DFT finished it. No distortion of lower symmetry was looked for, except any that an order of spins or orbitals brings, so the crystal may be unstable against one.", "The values with spin–orbit coupling rest on a further run, with no atom moved. All the others leave it out. In our tests on six compounds, our DFT code and VASP differed by 0.01 eV per atom on average in the coupling's effect on the formation energy.", "The hull is built from a list of measured and predicted phases of these elements, in the same method. Most of those were relaxed by a learned potential and then loosely by DFT, which in a few left the potential's cell as it was.", "In our tests the cohesive energies of 22 transition metals missed by 0.4 eV per atom on average, and a compound carries its elements' errors in proportion.", "Without spin–orbit coupling, which lowers free atoms of Tl, Pb, Bi and Po, the cohesive energy is too high.", "A label such as Se1 counts that element's sites, in the structure's order.", "The formation energy is relative to bcc Cs, hcp Tl, hcp Y (ferromagnetic in r²SCAN+rVV10, unlike the real metal; the moments lower that metal by about 40 meV per Y atom) and trigonal Se.", "Our list of phases has no other structure of this formula, so none was compared.", "The gap in r²SCAN+rVV10 is typically 20 to 30% too narrow, by our tests."], "structure": {"cell": {"a": 4.172, "c": 16.018}, "sites": [["Cs", "1a", 0, 0, 0], ["Tl", "1d", "1/3", "2/3", 0.5], ["Y", "2i", "2/3", "1/3", 0.2606], ["Se", "2g", 0, 0, 0.3588], ["Se", "2h", "1/3", "2/3", 0.1624]], "relaxed_in": "r²SCAN+rVV10", "before_relaxation": {"source": "a calculated one from the Open Quantum Materials Database", "space_group": "P-6m2", "cell": {"a": 4.219, "c": 16.082}, "sites": [["Cs", "1a", 0, 0, 0], ["Tl", "1d", "1/3", "2/3", 0.5], ["Y", "2i", "2/3", "1/3", 0.26], ["Se", "2g", 0, 0, 0.3578], ["Se", "2h", "1/3", "2/3", 0.1624]]}}, "values": {"formation_energy_eV_per_atom": -1.825, "energy_above_hull_meV_per_atom": 1, "cohesive_energy_eV_per_atom": 4.65, "band_gap_eV": 1.84, "gap_is_direct": false, "least_direct_gap_eV": 2.66, "density_g_per_cm3": 5.71, "volume_Å3_per_atom": 30.18, "magnetic_order": "none", "formation_energy_with_spin_orbit_eV_per_atom": -1.806, "band_gap_with_spin_orbit_eV": 1.78, "least_direct_gap_with_spin_orbit_eV": 2.59, "dimensions_of_bonding": 3, "is_polar": false, "nearest_neighbours_Å": {"Y–Se": 2.88, "Tl–Se": 3.3, "Cs–Se": 3.55}, "neighbours": {"Cs": "6 Se at 3.55 Å [distorted CsSe₆ trigonal prism]", "Tl": "6 Se at 3.30 Å [TlSe₆ trigonal prism]", "Y": "6 Se at 2.88 Å [YSe₆ octahedron]", "Se1": "3 Y at 2.88 Å and 3 Tl at 3.30 Å", "Se2": "3 Y at 2.88 Å and 3 Cs at 3.55 Å"}, "lowest_mixture_of_other_formulas": [{"formula": "CsYSe2", "space_group": "R-3m", "share_of_atoms": 0.5, "formation_energy_eV_per_atom": -2.045, "structure_is_by_analogy": true}, {"formula": "TlYSe2", "space_group": "R-3m", "share_of_atoms": 0.5, "formation_energy_eV_per_atom": -1.608, "structure_is_from": "the Materials Project"}], "energy_above_that_mixture_meV_per_atom": 1}, "notes_on_the_results": {"notes": ["Through its 6 Se, Tl shares edges with 6 Tl and 6 Y, and corners with 6 Y. Through its 6 Se, Y shares edges with 3 Tl and 6 Y, and corners with 3 Tl. That count leaves out Cs.", "No moments survive from a start with parallel spins.", "The band gap is indirect, from A to M. The least direct gap lies at A."], "on_the_method": {"known_error": "On compounds with a large volume per atom in our tests, it missed measured formation enthalpies by 0.06 eV per atom and volumes by 1.7% on average. Its competing phases and elements may have used any of our builds. Put on one zero, their energies agreed within 0.13 meV per atom in nine of ten, but about one magnetic run in fifty ended in another state."}}, "run_times": {"relaxation_and_ground_state": ["The learned potential PET-MAD, first guess at the structure, which DFT may not use (8 atoms): 10 s on 4 vCPUs (Intel Xeon).", "Our DFT code, r²SCAN+rVV10 single point, 2 runs (8 atoms): 11 s (50 k-points) and 21 s (72 k-points, spin-polarised) on 4 vCPUs (Intel Xeon).", "Our DFT code, r²SCAN+rVV10 relaxation (8 atoms, 72 k-points, 5 steps): 19 s on 4 vCPUs (Intel Xeon).", "Our DFT code, r²SCAN+rVV10 relaxation (8 atoms, 243 k-points, 3 steps): 12 s on 16 vCPUs (Intel Xeon).", "Our DFT code, r²SCAN+rVV10 single point with band energies, 2 runs (8 atoms, 72 k-points): 24 s (bands at 15 k-points) and 30 s (bands at 48 k-points) on 4 vCPUs (Intel Xeon).", "Our DFT code, r²SCAN+rVV10+SOC single point with band energies (8 atoms, 50 k-points, bands at 9 k-points): 19 s on 16 vCPUs (Intel Xeon).", "Together these used 16 vCPU-minutes."]}}